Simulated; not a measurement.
{"formula": "Ta2MoMn", "space_group": "Pmma", "property": "plasma frequency and Fermi velocity", "method": {"name": "r²SCAN", "program": "The DFT code and BoltzTraP2 26.3.1", "known_error": "In our tests on 28 metals, its plasma frequencies missed the measured ones by 13% in the median and were mostly too high, most of all in the magnets Fe and FeSn, at 1.7 and 2.6 times the measured."}, "notes": ["BoltzTraP2 interpolated the bands from 1881 irreducible k-points. The sums over the Fermi surface are at 300 K, without spin–orbit coupling. The plasma frequency is Drude's, unscreened. All electrons are taken to have one mean free path λ, which isn't calculated. Correlations that make electrons heavier are left out."], "structure": {"cell": {"a": 4.442, "b": 3.128, "c": 8.884}, "sites": [["Ta", "2e", 0.25, 0, 0.1156], ["Ta", "2e", 0.25, 0, 0.6332], ["Mo", "2f", 0.25, 0.5, 0.3698], ["Mn", "2f", 0.25, 0.5, 0.8808]], "relaxed_in": "r²SCAN", "starting_structure": "a calculated one from the Alexandria database"}, "values": {"plasma_frequency_eV": 5.71, "rms_fermi_velocity_1e5_m_per_s": 5.55, "resistivity_times_mean_free_path_1e-16_ohm_m2": 9.28, "lowest_plasma_frequency_eV": 4.79, "highest_plasma_frequency_eV": 6.32, "resistivity_times_mean_free_path_along_best_axis_1e-16_ohm_m2": 7.89, "resistivity_times_mean_free_path_along_worst_axis_1e-16_ohm_m2": 12.8}, "ground_state": {"method": "r²SCAN", "program": "dft", "energy_above_hull_meV_per_atom": 49, "magnetic_order": "none"}, "notes_on_the_results": {"notes": ["The plasma frequency is 6.32 eV along b, 5.90 along a and 4.79 along c, with a root mean square of 5.71. On their own k-mesh, these sums have 0.62 states per eV and atom at the Fermi level.", "The resistivity times λ is 7.89 × 10⁻¹⁶ Ω m² along b, 8.46 along a and 12.8 along c, with a harmonic mean of 9.28."]}, "run_times": {"this_property": ["r²SCAN single point with band energies (8 atoms, 378 k-points, bands at 115 k-points): 29 s on 4 vCPUs (Intel Xeon).", "r²SCAN single point with band energies, 7 runs (8 atoms, 378 k-points): from 9 s (bands at 288 k-points) to 30 s (bands at 941 k-points) on 16 vCPUs (Intel Xeon), summing to 1.9 min.", "BoltzTraP2, band interpolation and Boltzmann transport, 4 runs (8 atoms): from 5 s (8 bands, 115 irreducible k-points) to 29 s (10 bands, 1,881 irreducible k-points) on 4 vCPUs (AMD EPYC), summing to 49 s.", "Together these used 36 vCPU-minutes."]}}